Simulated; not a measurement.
{"formula": "C7H14O2Cl2", "space_group": "P1", "property": "spin–orbit splittings at the band edges", "method": {"name": "r²SCAN with spin–orbit coupling", "program": "dft", "known_error": "In our tests on 11 semiconductors with no atom heavier than tellurium, r²SCAN's split-off energies were typically 5% under the measured ones (in Carrier and Wei, arXiv:cond-mat/0403409), while its gaps are usually too narrow, and its spin splittings have had only one test against measurement (Sakano et al., arXiv:1205.3005)."}, "notes": ["The bands, and so the gap, were made self-consistent with spin–orbit coupling, with no atom moved.", "Coordinates of k are in the reciprocal axes of the conventional cell.", "The remaining notes are on the crystal's structure and ground state.", "In a crystal of molecules, the gap in r²SCAN+rVV10 was typically 35 to 45% narrower than by G₀W₀ in our tests."], "values": {"r²SCAN_gap_without_the_coupling_eV": 5.36, "r²SCAN_gap_with_the_coupling_eV": 5.35, "valence_top_at": "near k = (0.31, 0.4, 0.27)", "conduction_bottom_at": "zone-boundary point k = (0.5, 0.5, 0)", "valence_spin_splitting_meV": 5, "conduction_spin_splitting_meV": 0, "conduction_spin_splitting_coefficient_α_eV_Å": "under 0.05"}, "structure": {"cell": {"a": 4.953, "b": 5.116, "c": 9.353, "alpha": 84.75, "beta": 81.39, "gamma": 84.91}, "sites": [["C", "1a", 0, 0, 0], ["C", "1a", -0.004, 0.752, 0.9241], ["C", "1a", 0.0878, 0.7878, 0.7621], ["C", "1a", 0.1437, 0.5294, 0.6904], ["C", "1a", 0.2196, 0.5711, 0.5265], ["C", "1a", 0.3085, 0.3187, 0.454], ["C", "1a", 0.342, 0.3577, 0.2903], ["H", "1a", 0.0409, 0.662, 0.4788], ["H", "1a", 0.1164, 0.5907, 0.9754], ["H", "1a", 0.1701, 0.1652, 0.4932], ["H", "1a", 0.1476, 0.4491, 0.2597], ["H", "1a", 0.2056, 0.0693, 0.9702], ["H", "1a", 0.2761, 0.8911, 0.7451], ["H", "1a", 0.2469, 0.0423, 0.2108], ["H", "1a", 0.3109, 0.4132, 0.7367], ["H", "1a", 0.3823, 0.7063, 0.4981], ["H", "1a", 0.5003, 0.4937, 0.2515], ["H", "1a", 0.758, 0.0028, 0.1871], ["H", "1a", 0.8515, 0.1516, 0.9621], ["H", "1a", 0.9326, 0.9163, 0.7125], ["H", "1a", 0.9628, 0.4159, 0.7148], ["O", "1a", 0.4159, 0.1198, 0.2228], ["O", "1a", 0.9524, 0.9555, 0.1534], ["Cl", "1a", 0.636, 0.1802, 0.5067], ["Cl", "1a", 0.6484, 0.6466, 0.9581]], "relaxed_in": "r²SCAN+rVV10", "starting_structure": "a measured one from the Crystallography Open Database"}, "ground_state": {"method": "r²SCAN+rVV10", "program": "dft", "energy_above_hull_meV_per_atom": 132, "magnetic_order": "none"}, "notes_on_the_results": {"notes": ["Without the coupling, neither edge is a threefold level that lies clear of the other bands, so no split-off energy is given.", "Spins at the valence edge: the band's two branches lie 5.4 meV apart. The edge is a valley away from the k-points at which time reversal makes them meet, so it has no linear coefficient.", "Spins at the conduction edge: the band's two branches lie within 1 meV of each other. Near the zone-boundary point k = (0.5, 0.5, 0) they have no splitting that is linear in k, or one with a coefficient under 0.05 eV Å. The fit gives about 0.007, which is too small to be resolved here.", "The remaining notes are on the crystal's structure and ground state.", "Its volume ends 5% smaller than in the measured structure from which it began. The calculation leaves out thermal and zero-point expansion."]}, "run_times": {"this_property": ["r²SCAN single point (25 atoms, 40 k-points): 11 s on 4 vCPUs (AMD EPYC).", "r²SCAN single point (25 atoms, 180 k-points): 8 s on 16 vCPUs (AMD EPYC).", "r²SCAN single point with band energies, 3 runs (25 atoms, 40 k-points): from 6 s (bands at 30 k-points) to 9 s (bands at 171 k-points) on 16 vCPUs (AMD EPYC), summing to 23 s.", "r²SCAN+SOC single point with band energies (25 atoms, 40 k-points, with a search for the band edges over many further k-points): 39 s on 16 vCPUs (AMD EPYC).", "Together these used 19 vCPU-minutes."]}}